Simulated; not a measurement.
{"formula": "Pb5I2F8", "space_group": "R3m", "property": "Seebeck coefficient against doping and temperature", "of": {"carriers": "electrons"}, "method": {"name": "Boltzmann equation at a constant relaxation time, on r²SCAN's bands with spin–orbit coupling and without rVV10", "program": "The DFT code and BoltzTraP2 26.3.1", "known_error": "In our only tests with gaps over 1 eV in r²SCAN, on three oxides and TiCoSb, whose gaps reach 2.2 eV, it fell short of all 14 measured coefficients, typically by a third. Our checks add no k-points between the lines that a note describes, so a value can occasionally be off by several times what they show, above all where many bands cross near an edge, as in a supercell."}, "notes": ["Each mass is that of one parabolic band with as many electrons and the same conductivity or Seebeck coefficient.", "While one sign of carrier conducts, the coefficient depends on how the relaxation time changes with energy, and not on its length. The second set of values has scattering in proportion to the density of states, which in doped crystals missed measurements by more, nearly always falling short, and sometimes had the wrong sign.", "The highest power factor is sought among the dopings of 10¹⁷ to 10²¹ per cm³ that give the coefficient the carriers' own sign, and leave the Fermi level within 0.5 eV of the gap.", "Doping only moves the Fermi level in the static crystal's bands, which is crude at 10²¹ per cm³. Phonon drag and polarons are left out, and whether the crystal can be so doped or so heated isn't calculated.", "The remaining notes are on the crystal's structure and ground state.", "Without spin–orbit coupling, the gap in r²SCAN+rVV10 of a halide of Tl or Pb is typically about 10% too narrow.", "With spin–orbit coupling a gap in r²SCAN+rVV10 is usually too narrow, so it needn't be nearer the real one than the gap without."], "caution": "Some of these results are doubtful; see the notes after them.", "values": {"net_doping_per_cm3": [1e+18, 1e+19, 1e+20, 1e+21], "seebeck_coefficient_microvolt_per_K": {"300 K": [-628, -430, -233, -46], "600 K": [-680, -482, -283, -82], "900 K": [-708, -510, -311, -111]}, "seebeck_coefficient_with_scattering_by_density_of_states_microvolt_per_K": {"300 K": [-606, -407, -208, -32], "600 K": [-676, -478, -281, -113], "900 K": [-726, -528, -331, -149]}, "seebeck_coefficient_by_axis_microvolt_per_K": {"a": {"300 K": [-629, -430, -233, -46], "600 K": [-680, -482, -283, -83], "900 K": [-708, -510, -311, -111]}, "c": {"300 K": [-590, -392, -196, -28], "600 K": [-649, -451, -252, -49], "900 K": [-688, -489, -291, -103]}}, "conductivity_over_relaxation_time_1e18_per_ohm_m_s": {"300 K": [0.014, 0.14, 1.4, 9.7], "600 K": [0.01, 0.1, 1.0, 7.3], "900 K": [0.0081, 0.08, 0.79, 6.1]}, "conductivity_over_relaxation_time_by_axis_1e18_per_ohm_m_s": {"a": {"300 K": [0.021, 0.21, 2.1, 14], "600 K": [0.015, 0.15, 1.5, 11], "900 K": [0.012, 0.12, 1.2, 9.2]}, "c": {"300 K": [0.00018, 0.0017, 0.016, 0.074], "600 K": [9.7e-05, 0.00097, 0.0091, 0.053], "900 K": [6.7e-05, 0.00066, 0.0064, 0.042]}}, "fermi_level_above_the_conduction_band_bottom_eV": {"300 K": [-0.14, -0.08, -0.01, 0.09], "600 K": [-0.32, -0.2, -0.08, 0.08], "900 K": [-0.52, -0.34, -0.16, 0.06]}, "conductivity_mass_in_electron_masses": {"300 K": [2.0, 2.0, 2.0, 2.9], "600 K": [2.7, 2.7, 2.8, 3.8], "900 K": [3.5, 3.5, 3.6, 4.6]}, "seebeck_mass_in_electron_masses": {"300 K": [2.8, 2.8, 2.7, 1.5], "600 K": [2.1, 2.1, 2.1, 1.4], "900 K": [1.8, 1.8, 1.7, 1.4]}, "highest_power_factor_over_relaxation_time_1e10_W_per_m_K2_s": {"300 K": 8.2, "600 K": 9.9, "900 K": 11}, "doping_at_that_power_factor_per_cm3": {"300 K": 2e+20, "600 K": 3e+20, "900 K": 4e+20}, "seebeck_coefficient_at_that_power_factor_microvolt_per_K": {"300 K": -178, "600 K": -193, "900 K": -194}, "gap_of_these_bands_eV": 2.49}, "structure": {"cell": {"a": 4.266, "c": 56.711}, "sites": [["Pb", "3a", 0, 0, 0], ["Pb", "3a", 0, 0, 0.0868], ["Pb", "3a", 0, 0, 0.2721], ["Pb", "3a", 0, 0, 0.4694], ["Pb", "3a", 0, 0, 0.5562], ["I", "3a", 0, 0, 0.7072], ["I", "3a", 0, 0, 0.8431], ["F", "3a", 0, 0, 0.1287], ["F", "3a", 0, 0, 0.2283], ["F", "3a", 0, 0, 0.3233], ["F", "3a", 0, 0, 0.4242], ["F", "3a", 0, 0, 0.5985], ["F", "3a", 0, 0, 0.7753], ["F", "3a", 0, 0, 0.9096], ["F", "3a", 0, 0, 0.9601]], "relaxed_in": "r²SCAN+rVV10", "starting_structure": "a calculated one from the Materials Project"}, "ground_state": {"method": "r²SCAN+rVV10", "program": "dft", "energy_above_hull_meV_per_atom": 48, "magnetic_order": "none"}, "notes_on_the_results": {"notes": ["The bands have a gap of 2.49 eV, against a gap of 3.23 eV without spin–orbit coupling.", "The sums count the calculated bands' states within 1.2 eV of the band edges, with BoltzTraP2's limit on the Fermi function's argument (fd._FD_XMAX) set to 60. For the second set, our script finds the mean squared velocity at each energy in bins of 0.005 meV, on up to eight randomly shifted k-meshes.", "BoltzTraP2 interpolated the bands from 803 k-points that symmetry leaves distinct, and misses further points near the edges by about 1 meV. The crystal's lattice planes lie up to 18.9 Å apart, so each k-point near a band edge was put on a line of 16 across the zone, at right angles to those planes. As a check, the sums were repeated with lines of half as many, and with a Fourier series that is smoother from one line to the next, each time with other random shifts. That changes the given tables of Seebeck coefficients and conductivities by 1% or less, with a coefficient's size taken as at least 86 μV/K and at most 500.", "The values without an axis are for grains of all orientations side by side. It can conduct under 5% as well along c as it does at best, so the coefficient there is of little use.", "The remaining notes are on the crystal's structure and ground state.", "The crystal's strongest bonds, judged by their lengths, formed layers before its relaxation, and now form a three-dimensional network."]}, "run_times": {"this_property": ["r²SCAN single point, 2 runs (15 atoms): 13 s (49 k-points) and 20 s (169 k-points) on 4 vCPUs (AMD EPYC).", "r²SCAN single point with band energies, 2 runs (15 atoms, 49 k-points): 18 s (bands at 19 k-points) and 26 s (bands at 29 k-points) on 4 vCPUs (AMD EPYC).", "r²SCAN+SOC single point with band energies, 2 runs (15 atoms, 49 k-points): 15 s (bands at 21 k-points) and 43 s (bands at 111 k-points) on 16 vCPUs (AMD EPYC).", "r²SCAN+SOC single point with band energies, 3 runs (15 atoms, 49 k-points, bands at 239 k-points): 2.4 to 2.9 min each on 16 vCPUs (Intel Xeon), summing to 7.8 min.", "BoltzTraP2, band interpolation and Boltzmann transport, 3 runs (15 atoms, 18 bands): from 20 s (407 irreducible k-points) to 1.8 min (803 irreducible k-points) on 4 vCPUs (AMD EPYC), summing to 3.4 min.", "Together these used 2.7 vCPU-hours."]}}